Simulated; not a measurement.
{"material": "monolayer h-BN on VS₂", "family": "monolayer boron nitride on conductors", "design": {"channel": "h-BN", "contact": "VS2", "face": null}, "system": "monolayer h-BN on VS₂", "channel": "h-BN", "contact": "VS₂", "contact_structure": "1T", "contact_face": "(0001)", "method": "One unstrained sheet on a slab of the contact, relaxed in r²SCAN+rVV10 by our DFT code, with 0.1 eV of Gaussian smearing, from a structure that the learned potential PET-MAD had chosen and relaxed. The free sheet's HSE06 band edges, with spin–orbit shifts from r²SCAN in VASP, are placed by the electrostatic potential at the sheet's innermost atoms. The values are the cells' weighted mean.", "check_against_measurements": {"summary": "Against published spectra on nine clean conductors (graphite, and faces of Cu, Ni, Pt, Ir, Rh and Ru, such as those of Fernandez et al.), the hole barriers were all too low, by 0.49 eV on average. The change from one contact to another was 0.40 eV off (root mean square), against 0.93 for predicting no change, or 0.39 against 0.52 without Ni. Rh counts at the upper of its two bands, and Ru at an upper band that was read by eye from a figure of Brugger et al. (2008). With the value that they state, the change is 1.14 eV off, against 1.44. A tenth measured contact gave no result. The other properties, the metallic compounds and the layered conductors but graphite weren't compared. These figures are from single relaxations, with no second start close to the contact.", "properties": {"hole barrier": {"bar": "missed, with an error in a change of 1.14 eV if Ru counts at its source's own value, against a bar of 0.40 and 1.44 for predicting no change, though the least resolved change rests on the 0.40 eV that its upper band gives", "least_change_taken_as_resolved": "0.4 eV"}}}, "known_limit": "A grown sheet's large moiré, with its tightly and loosely bound regions, isn't represented. Free h-BN's calculated conduction edge lies at Γ and near the vacuum level, so it is probably a diffuse state outside the sheet, which a contact would move. It was shifted rigidly all the same. The barrier to the sheet's own band at K is about 0.5 eV higher.", "limits": "This is an ideal, clean and static contact to an undoped sheet, unlike a metal that is evaporated straight onto one. The free sheet's edges are moved rigidly, which leaves out the contact's screening of the gap and the mixing of their states. Barriers read from transistors can be far lower. Only pure Fe, Co and Ni have spin, and no charge density wave is looked for, though a contact's free top layer can relax into one. The sheet can shift one thin slab's work function by up to about 0.3 eV.", "definitions": "The electron barrier is the sheet's conduction edge less the Fermi level, and the hole barrier the Fermi level less its valence edge. The spacing is between the two facing planes of atoms. The work of separation parts the two without letting either relax.", "free_sheet": {"structure": "honeycomb", "lattice_A": [2.499, 2.499], "ionisation_energy_eV": 6.576, "electron_affinity_eV": 0.955}, "values": {"electron_barrier_eV": 4.445, "hole_barrier_eV": 1.175, "work_function_of_slab_underside_eV": 5.671, "vacuum_level_change_on_adding_sheet_eV": -0.22, "rigid_work_of_separation_J_per_m2": 0.294, "spacing_between_outer_planes_A": 3.356}, "cells": [{"contact_thickness": "2 layers", "contact_strains": [-0.0021, -0.0021], "area_A2": 113.61, "weight": 1, "values": {"electron_barrier_eV": 4.445, "hole_barrier_eV": 1.175, "work_function_of_slab_underside_eV": 5.671, "vacuum_level_change_on_adding_sheet_eV": -0.22, "rigid_work_of_separation_J_per_m2": 0.294, "spacing_between_outer_planes_A": 3.356}, "largest_force_eV_per_A": 0.034, "structure_from_learned_potential": {"cell_A": [[-3.749, 10.823, 0.0], [-7.498, -8.658, 0.0], [0.0, 0.0, 26.347]], "symbols": ["B", "N", "B", "N", "B", "N", "B", "N", "B", "N", "B", "N", "B", "N", "B", "N", "B", "N", "B", "N", "B", "N", "B", "N", "B", "N", "B", "N", "B", "N", "B", "N", "B", "N", "B", "N", "B", "N", "B", "N", "B", "N", "S", "S", "S", "S", "S", "S", "S", "S", "S", "S", "S", "S", "S", "V", "V", "V", "V", "V", "V", "V", "V", "V", "V", "V", "V", "V", "S", "S", "S", "S", "S", "S", "S", "S", "S", "S", "S", "S", "S", "S", "S", "S", "S", "S", "S", "S", "S", "S", "S", "S", "S", "S", "V", "V", "V", "V", "V", "V", "V", "V", "V", "V", "V", "V", "V", "S", "S", "S", "S", "S", "S", "S", "S", "S", "S", "S", "S", "S"], "positions_A": [[-10.296, -0.158, 19.265], [-10.297, 1.286, 19.251], [-11.546, 2.008, 19.233], [-11.548, 3.452, 19.25], [-12.797, 4.174, 19.252], [-12.797, 5.617, 19.294], [-14.046, 6.338, 19.274], [-14.046, 7.781, 19.301], [-9.047, 2.007, 19.24], [-9.048, 3.451, 19.239], [-10.298, 4.173, 19.252], [-10.299, 5.616, 19.294], [-11.547, 6.338, 19.308], [-11.547, 7.78, 19.347], [-12.796, 8.501, 19.317], [-12.796, 9.944, 19.31], [-7.799, 4.172, 19.223], [-7.8, 5.616, 19.245], [-9.049, 6.337, 19.275], [-9.049, 7.779, 19.305], [-10.298, 8.501, 19.319], [-10.297, 9.943, 19.313], [-11.546, 10.664, 19.289], [-11.547, 12.108, 19.258], [-6.549, 6.337, 19.235], [-6.549, 7.78, 19.25], [-7.799, 8.5, 19.264], [-7.799, 9.944, 19.264], [-9.048, 10.665, 19.268], [-9.048, 12.108, 19.248], [-10.297, 12.83, 19.232], [-10.298, 14.273, 19.217], [-4.048, 6.337, 19.26], [-4.048, 7.78, 19.261], [-5.298, 8.501, 19.237], [-5.298, 9.944, 19.235], [-6.549, 10.666, 19.236], [-6.548, 12.11, 19.245], [-7.798, 12.831, 19.237], [-7.797, 14.275, 19.246], [-9.047, 14.996, 19.224], [-9.047, 16.439, 19.24], [-0.009, 0.023, 15.926], [-1.739, 2.682, 15.935], [-3.178, -0.142, 15.927], [-4.616, -2.971, 15.937], [-6.061, -5.807, 15.937], [-3.474, 5.35, 15.938], [-4.912, 2.521, 15.933], [-6.351, -0.304, 15.94], [-7.794, -3.14, 15.947], [-5.2, 8.018, 15.928], [-6.64, 5.185, 15.932], [-8.083, 2.358, 15.933], [-9.53, -0.471, 15.938], [-1.64, 0.854, 14.471], [-3.371, 3.518, 14.48], [-4.813, 0.692, 14.476], [-6.255, -2.139, 14.489], [-7.695, -4.974, 14.486], [-5.104, 6.183, 14.476], [-6.543, 3.354, 14.475], [-7.986, 0.524, 14.482], [-9.43, -2.308, 14.489], [-3.084, -1.974, 14.473], [-4.524, -4.806, 14.48], [-9.714, 3.185, 14.475], [-3.662, 9.013, 14.473], [-1.545, -0.976, 13.016], [-3.276, 1.691, 13.02], [-4.722, -1.143, 13.024], [-6.161, -3.97, 13.03], [-7.6, -6.799, 13.022], [-5.004, 4.353, 13.021], [-6.449, 1.521, 13.022], [-7.89, -1.31, 13.032], [-1.831, 4.521, 13.03], [-6.737, 7.016, 13.02], [-8.178, 4.188, 13.021], [-9.618, 1.355, 13.021], [-3.56, 7.18, 13.023], [0.0, 0.0, 9.91], [-1.73, 2.664, 9.91], [-3.172, -0.166, 9.91], [-4.614, -2.997, 9.91], [-6.056, -5.828, 9.91], [-3.461, 5.328, 9.91], [-4.903, 2.498, 9.91], [-6.345, -0.333, 9.91], [-7.787, -3.164, 9.91], [-5.191, 7.992, 9.91], [-6.633, 5.162, 9.91], [-8.075, 2.331, 9.91], [-9.517, -0.5, 9.91], [-1.634, 0.832, 8.457], [-3.365, 3.497, 8.457], [-4.807, 0.666, 8.457], [-6.249, -2.165, 8.457], [-7.69, -4.995, 8.457], [-5.095, 6.161, 8.457], [-6.537, 3.33, 8.457], [-7.979, 0.5, 8.457], [-9.421, -2.331, 8.457], [-3.076, -1.998, 8.457], [-4.518, -4.829, 8.457], [-9.709, 3.164, 8.457], [-3.653, 8.991, 8.457], [-1.538, -0.999, 7.0], [-3.268, 1.665, 7.0], [-4.71, -1.166, 7.0], [-6.152, -3.996, 7.0], [-7.594, -6.827, 7.0], [-4.999, 4.329, 7.0], [-6.441, 1.498, 7.0], [-7.883, -1.332, 7.0], [-1.826, 4.496, 7.0], [-6.729, 6.993, 7.0], [-8.171, 4.163, 7.0], [-9.613, 1.332, 7.0], [-3.557, 7.16, 7.0]]}, "structure_after_dft": {"cell_A": [[-3.749, 10.823, 0.0], [-7.498, -8.658, 0.0], [0.0, 0.0, 26.347]], "symbols": ["B", "N", "B", "N", "B", "N", "B", "N", "B", "N", "B", "N", "B", "N", "B", "N", "B", "N", "B", "N", "B", "N", "B", "N", "B", "N", "B", "N", "B", "N", "B", "N", "B", "N", "B", "N", "B", "N", "B", "N", "B", "N", "S", "S", "S", "S", "S", "S", "S", "S", "S", "S", "S", "S", "S", "V", "V", "V", "V", "V", "V", "V", "V", "V", "V", "V", "V", "V", "S", "S", "S", "S", "S", "S", "S", "S", "S", "S", "S", "S", "S", "S", "S", "S", "S", "S", "S", "S", "S", "S", "S", "S", "S", "S", "V", "V", "V", "V", "V", "V", "V", "V", "V", "V", "V", "V", "V", "S", "S", "S", "S", "S", "S", "S", "S", "S", "S", "S", "S", "S"], "positions_A": [[-10.294, -0.157, 19.23], [-10.294, 1.286, 19.203], [-11.544, 2.009, 19.181], [-11.545, 3.452, 19.196], [-12.795, 4.174, 19.209], [-12.795, 5.617, 19.256], [-14.044, 6.338, 19.243], [-14.044, 7.781, 19.267], [-9.045, 2.008, 19.205], [-9.046, 3.452, 19.197], [-10.295, 4.174, 19.214], [-10.296, 5.616, 19.258], [-11.545, 6.338, 19.28], [-11.545, 7.781, 19.32], [-12.794, 8.502, 19.293], [-12.794, 9.945, 19.282], [-7.796, 4.173, 19.19], [-7.797, 5.616, 19.206], [-9.046, 6.338, 19.246], [-9.046, 7.78, 19.273], [-10.296, 8.502, 19.296], [-10.295, 9.944, 19.285], [-11.545, 10.666, 19.266], [-11.545, 12.109, 19.227], [-6.546, 6.338, 19.196], [-6.547, 7.781, 19.199], [-7.797, 8.501, 19.226], [-7.796, 9.944, 19.215], [-9.046, 10.666, 19.234], [-9.046, 12.109, 19.207], [-10.295, 12.831, 19.201], [-10.295, 14.274, 19.18], [-4.046, 6.338, 19.223], [-4.046, 7.781, 19.212], [-5.296, 8.502, 19.186], [-5.296, 9.945, 19.17], [-6.547, 10.667, 19.183], [-6.546, 12.11, 19.19], [-7.796, 12.832, 19.196], [-7.795, 14.275, 19.206], [-9.045, 14.996, 19.189], [-9.045, 16.439, 19.195], [0.01, -0.007, 15.868], [-1.713, 2.649, 15.857], [-3.173, -0.147, 15.869], [-4.598, -2.98, 15.859], [-6.016, -5.832, 15.876], [-3.48, 5.294, 15.876], [-4.912, 2.496, 15.887], [-6.36, -0.295, 15.87], [-7.781, -3.167, 15.827], [-5.207, 7.981, 15.867], [-6.62, 5.152, 15.892], [-8.081, 2.348, 15.892], [-9.542, -0.5, 15.855], [-1.557, 0.791, 14.419], [-3.354, 3.383, 14.413], [-4.828, 0.75, 14.397], [-6.231, -2.046, 14.425], [-7.57, -5.064, 14.415], [-5.116, 6.071, 14.392], [-6.567, 3.33, 14.39], [-8.089, 0.568, 14.412], [-9.508, -2.39, 14.418], [-3.082, -1.893, 14.425], [-4.398, -4.778, 14.404], [-9.664, 3.159, 14.397], [-3.765, 8.946, 14.424], [-1.543, -0.998, 12.931], [-3.257, 1.657, 12.946], [-4.706, -1.136, 12.957], [-6.133, -3.982, 13.0], [-7.574, -6.842, 12.948], [-4.995, 4.313, 12.957], [-6.454, 1.503, 12.961], [-7.899, -1.323, 13.004], [-1.814, 4.475, 12.999], [-6.72, 7.007, 12.955], [-8.165, 4.168, 12.956], [-9.635, 1.328, 12.952], [-3.579, 7.148, 12.962], [0.0, 0.0, 10.01], [-1.73, 2.664, 10.01], [-3.172, -0.166, 10.01], [-4.614, -2.997, 10.01], [-6.056, -5.828, 10.01], [-3.461, 5.328, 10.01], [-4.903, 2.498, 10.01], [-6.345, -0.333, 10.01], [-7.787, -3.164, 10.01], [-5.191, 7.992, 10.01], [-6.633, 5.162, 10.01], [-8.075, 2.331, 10.01], [-9.517, -0.5, 10.01], [-1.634, 0.832, 8.565], [-3.365, 3.497, 8.565], [-4.807, 0.666, 8.565], [-6.249, -2.165, 8.565], [-7.69, -4.995, 8.565], [-5.095, 6.161, 8.565], [-6.537, 3.33, 8.565], [-7.979, 0.5, 8.565], [-9.421, -2.331, 8.565], [-3.076, -1.998, 8.565], [-4.518, -4.829, 8.565], [-9.709, 3.164, 8.565], [-3.653, 8.991, 8.565], [-1.538, -0.999, 7.106], [-3.268, 1.665, 7.106], [-4.71, -1.166, 7.106], [-6.152, -3.996, 7.106], [-7.594, -6.827, 7.106], [-4.999, 4.329, 7.106], [-6.441, 1.498, 7.106], [-7.883, -1.332, 7.106], [-1.826, 4.496, 7.106], [-6.729, 6.993, 7.106], [-8.171, 4.163, 7.106], [-9.613, 1.332, 7.106], [-3.557, 7.16, 7.106]]}}], "notes_on_the_results": {"notes": ["the contact's top layer has distorted, by up to 0.14 Å, as in a charge density wave that fits this cell or by the sheet's pull, while the slab's bottom was held flat, so the barriers and the step in the vacuum level include any change that this makes in the contact"]}, "run_times": ["starting structure from the learned potential PET-MAD (120 atoms): 39 s on 16 vCPUs (AMD EPYC).", "r²SCAN+rVV10 relaxation in our DFT code (120 atoms): 2,140 s on 60 vCPUs (AMD EPYC).", "r²SCAN+rVV10 single point in our DFT code (120 atoms): 100 s on 60 vCPUs (AMD EPYC).", "r²SCAN+rVV10 single points on the whole and its two parts in our DFT code (120 atoms): 72 s on 60 vCPUs (AMD EPYC)."]}